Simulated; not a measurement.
{"formula": "RbGdCl4", "space_group": "P2/c", "property": "relaxed structure and formation energy", "method": {"name": "r²SCAN+rVV10", "program": "dft"}, "notes": ["A learned potential took the relaxation's first steps, and DFT finished it. No distortion of lower symmetry was looked for, except any that an order of spins or orbitals brings, so the crystal may be unstable against one.", "The hull is built from a list of measured and predicted phases of these elements, in the same method. Most of those were relaxed by a learned potential and then loosely by DFT, which in a few left the potential's cell as it was.", "A label such as Cl1 counts that element's sites, in the structure's order.", "The formation energy is relative to bcc Rb, ferromagnetic hcp Gd and Cl₂ molecules.", "The gap of a halide in r²SCAN+rVV10 is typically 25 to 35% too narrow, by our tests.", "r²SCAN+rVV10 can choose the wrong magnetic order, or give one to a crystal that really has none."], "caution": "Some of these results are doubtful; see the notes after them.", "values": {"formation_energy_eV_per_atom": -2.546, "energy_above_hull_meV_per_atom": 63, "cohesive_energy_eV_per_atom": 4.27, "band_gap_eV": 3.89, "gap_is_direct": true, "least_direct_gap_eV": 3.89, "density_g_per_cm3": 3.36, "volume_Å3_per_atom": 31.65, "magnetic_order": "antiferromagnetic", "kind_of_order_is_decided_in_this_method": false, "net_moment_μB_per_formula_unit": 0.0, "dimensions_of_bonding": 3, "is_polar": false, "nearest_neighbours_Å": {"Gd–Cl": 2.56, "Rb–Cl": 3.19}, "neighbours": {"Rb": "8 Cl at 3.19 to 3.51 Å", "Gd": "6 Cl (2 at 2.56, 2 at 2.72 and 2 at 2.82 Å)", "Cl1": "1 Gd at 2.56 Å and 2 Rb at 3.19 and 3.27 Å", "Cl2": "2 Gd at 2.72 and 2.82 Å (105° apart) and 2 Rb at 3.29 and 3.51 Å"}, "lowest_mixture_of_other_formulas": [{"formula": "RbGd2Cl7", "space_group": "Pnma", "share_of_atoms": 0.556, "formation_energy_eV_per_atom": -2.646, "structure_is_from": "the Materials Project"}, {"formula": "Rb2GdCl5", "space_group": "Pnma", "share_of_atoms": 0.444, "formation_energy_eV_per_atom": -2.562, "structure_is_from": "the Materials Project"}], "energy_above_that_mixture_meV_per_atom": 63}, "structure": {"cell": {"a": 7.359, "b": 7.266, "c": 7.193, "beta": 99.08}, "sites": [["Rb", "2e", 0, 0.2315, 0.25], ["Gd", "2f", 0.5, 0.6746, 0.25], ["Cl", "4g", 0.2689, 0.0797, 0.6094], ["Cl", "4g", 0.282, 0.4331, 0.0022]], "relaxed_in": "r²SCAN+rVV10", "before_relaxation": {"source": "a calculated one, made by putting other elements into a structure from the Materials Project or the Crystallography Open Database and relaxing it with the learned potential PET-OMat", "space_group": "P2/c", "cell": {"a": 7.271, "b": 8.421, "c": 7.213, "beta": 93.51}, "sites": [["Rb", "2e", 0, 0.1698, 0.25], ["Gd", "2f", 0.5, 0.6455, 0.25], ["Cl", "4g", 0.2583, 0.146, 0.6338], ["Cl", "4g", 0.3011, 0.4096, 0.0539]]}}, "notes_on_the_results": {"notes": ["The lowest orders that were compared lie within 1 meV per magnetic atom of each other, so in this method the crystal would order only below about 10 K, if at all, unless other pairs of spins couple more strongly.", "The crystal's relaxation moved far from the starting structure.", "Through its 6 Cl, Gd shares edges with 2 Gd. That count leaves out Rb.", "Another structure of this formula, one built by analogy with a form of NaGdCl₄, in space group P-1, lies 46 meV per atom below the crystal. That structure has a formation energy of −2.592 eV per atom and 28.4 Å³ per atom, and is listed with 12 atoms in its primitive cell. On its own mesh of k-points, that structure's gap is 4.0 eV in r²SCAN+rVV10 (a full calculation may find another magnetic order, and a gap that differs by about 1 eV).", "The magnetic order is undecided, since the lowest states are too close to rank with confidence.", "The band gap is direct, at Γ. The conduction bands are as low at the zone-boundary point k = (0.5, 0.5, 0), to within 0.01 eV. Here k is in the reciprocal axes of the conventional cell."], "on_the_method": {"known_error": "On compounds with a large volume per atom in our tests, it missed measured formation enthalpies by 0.06 eV per atom and volumes by 1.7% on average. Its competing phases and elements may have used any of our builds. Put on one zero, their energies agreed within 0.13 meV per atom in nine of ten, but about one magnetic run in fifty ended in another state."}}, "run_times": {"relaxation_and_ground_state": ["r²SCAN+rVV10 single point, 22 runs (spin-polarised): from 10 s (12 atoms, 24 k-points, light settings) to 2.4 min (12 atoms, 96 k-points) on 4 vCPUs, summing to 11 min.", "r²SCAN+rVV10 single point, 3 runs (spin-polarised, light settings): from 8 s to 11 s (both of those: 12 atoms, 48 k-points) on 16 vCPUs, summing to 29 s.", "r²SCAN+rVV10 relaxation, 2 runs (12 atoms, spin-polarised): 24 s (24 k-points, 2 steps) and 54 s (36 k-points, 10 steps) on 4 vCPUs.", "r²SCAN+rVV10 single point with band energies (12 atoms, 96 k-points, bands at 73 k-points, spin-polarised): 20 s on 16 vCPUs (AMD EPYC).", "r²SCAN+rVV10 single point with band energies (12 atoms, 96 k-points, bands at 19 k-points, spin-polarised): 1.9 min on 4 vCPUs (Intel Xeon Platinum 8375C).", "Together these used 71 vCPU-minutes."]}}